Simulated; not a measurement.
{"formula": "InCrI6", "space_group": "C2", "property": "effective masses", "method": {"name": "r²SCAN+U+rVV10 without spin–orbit coupling or phonons, as the bare bands' conductivity masses, averaged over each edge's carriers at 300 K", "program": "The DFT code and BoltzTraP2 26.3.1"}, "notes": ["The layers lie in the ab plane.", "A carrier's mass is the harmonic mean over directions.", "The distance to the next band is the least at one k-point, among the states within 0.1 eV of the edge.", "The masses are averaged over magnetic domains.", "Spin–orbit coupling on its heavy atoms can change the masses markedly.", "The moments are held in their order, which a real crystal may have lost at 300 K. Another order, even of nearly the same energy, can halve or double a heavy mass.", "These masses can depend strongly on the U, and with the same U two codes differed by a quarter in one of our tests. Real carriers in such a crystal may hop as small polarons, which are left out.", "The remaining notes are on the crystal's structure and ground state.", "In our tests on five chlorides and bromides, the gap in r²SCAN with a U was up to 1.5 eV too narrow.", "With spin–orbit coupling a gap in r²SCAN+U+rVV10 is usually too narrow, so it needn't be nearer the real one than the gap without.", "r²SCAN+U+rVV10 can choose the wrong magnetic order, or give one to a crystal that really has none."], "caution": "Some of these results are doubtful; see the notes after them.", "structure": {"cell": {"a": 7.109, "b": 12.294, "c": 7.148, "beta": 108.78}, "sites": [["In", "2a", 0, 0, 0], ["Cr", "2a", 0, 0.6666, 0], ["I", "4c", 0.2286, 0.8247, 0.2435], ["I", "4c", 0.2362, 0.6642, 0.7617], ["I", "4c", 0.2383, 0.5116, 0.2412]], "relaxed_in": "r²SCAN+U+rVV10 (U = 1 eV on Cr)", "starting_structure": "a calculated one from the Open Quantum Materials Database"}, "values": {"electron_mass_mₑ": 5.5, "electron_masses_by_direction_mₑ": {"at 11° from the normal to the ab plane": 3.7, "along b": 4.3, "at 11° from a": 22}, "electron_mass_within_layers_mₑ": 7.1, "electron_density_of_states_mass_mₑ": 9.0, "effective_density_of_conduction_states_at_300_K_per_cm3": 6.8e+20, "distance_to_the_next_conduction_band_of_its_spin_eV": 0.01, "hole_mass_mₑ": 1.5, "hole_masses_by_direction_mₑ": {"along [101]": 0.73, "along b": 2.4, "at 2° from [10−1]": 3.6}, "hole_mass_within_layers_mₑ": 1.9, "hole_density_of_states_mass_mₑ": 1.7, "effective_density_of_valence_states_at_300_K_per_cm3": 5.8e+19, "distance_to_the_next_valence_band_of_its_spin_eV": 0.02}, "ground_state": {"method": "r²SCAN+U+rVV10", "program": "dft", "energy_above_hull_meV_per_atom": 7, "magnetic_order": "antiferromagnetic", "kind_of_order_is_decided_in_this_method": false}, "notes_on_the_results": {"notes": ["The magnetic cell is twice as large as the crystal's primitive cell. That folds the bands, so the next band can be the same one, brought from another wavevector.", "The remaining notes are on the crystal's structure and ground state.", "The magnetic order is undecided, since the lowest states are too close to rank with confidence. The spins lie 7.1 Å or more apart and hardly couple, so they would be paramagnetic at all but the lowest temperatures.", "The gap depends on the order: in r²SCAN+U+rVV10 and on the same k-points, another state, with a net moment of 3.0 μB per formula unit, has a gap that is 0.16 eV narrower."], "on_the_method": {"known_error": "We have no test on magnets or on bands as narrow as its electrons', whose masses depend strongly on the functional and the U, and whose real carriers often hop as small polarons."}}, "run_times": {"this_property": ["r²SCAN+U+rVV10 single point with band energies, 5 runs (16 atoms, 96 k-points, spin-polarised): from 2.4 min (bands at 56 k-points) to 8.9 min (bands at 320 k-points) on 16 vCPUs (Intel Xeon), summing to 35 min.", "BoltzTraP2, band interpolation and Boltzmann transport (16 atoms, 18 bands, 583 irreducible k-points): 10 s on 4 vCPUs (AMD EPYC).", "Together these used 9.3 vCPU-hours."]}}